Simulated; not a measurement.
{"formula": "La2RhGe3", "space_group": "P6/mmm", "property": "Bader charges", "method": {"name": "r²SCAN, with Bader's analysis of the density", "program": "our DFT code", "known_error": "In our tests on over 100 crystals, our DFT code's and VASP's mean charges of an element differed by 0.01 e in the median, and by about 0.3 e at most, in perchlorates, where our DFT code's match a calculation with all the electrons."}, "notes": ["Sites are numbered by element in the order of the structure's list, and are given only where an element's atoms differ by 0.05 e or more.", "A Bader charge is not an oxidation state: in a salt it's usually smaller, and in an alloy it also counts how the atoms share the space.", "Our own script averages the atoms' charges, and gives any maximum of the density on a bond between two like atoms of a non-metal or metalloid to those atoms.", "Electrons between the atoms, as in an electride, count as an atom's unless the density has a maximum there."], "caution": "The crystal's structure or ground state is in some doubt; see the notes after the results.", "values": {"mean_charges_e": {"La": 1.55, "Rh": -1.03, "Ge": -0.69}, "charges_of_unlike_sites_e": {"La1": 1.46, "La2": 1.57}, "mean_basin_volumes_Å3": {"La": 22.5, "Rh": 24.0, "Ge": 22.8}}, "structure": {"cell": {"a": 8.558, "c": 4.329}, "sites": [["La", "1a", 0, 0, 0], ["La", "3f", 0.5, 0, 0], ["Rh", "2d", "1/3", "2/3", 0.5], ["Ge", "6m", 0.1686, 0.3372, 0.5]], "relaxed_in": "r²SCAN", "starting_structure": "a calculated one, made by putting other elements into a structure from the Materials Project or the Crystallography Open Database and relaxing it with the learned potential PET-OMat"}, "ground_state": {"method": "r²SCAN", "program": "our DFT code", "energy_above_hull_meV_per_atom": 0, "magnetic_order": "none"}, "notes_on_the_results": {"notes": ["The remaining notes are on the crystal's structure and ground state.", "Learned potentials relaxed some other structures of this formula and put them higher, and DFT didn't calculate them, so one may still be lower."]}, "run_times": {"this_property": ["Our DFT code, r²SCAN single point with Bader charges (12 atoms, 432 k-points): 53 s on 4 vCPUs (Intel Xeon)."]}}